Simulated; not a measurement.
{"material": "amorphous Zr₀.₈Er₀.₂O₁.₉ on monolayer MoS₂", "family": "amorphous insulators on monolayer channels", "design": {"channel": "MoS2", "host": "Zr", "guest": "Er", "share": 0.2, "nitrogen": 0}, "what": "one periodic stack of amorphous Zr₀.₈Er₀.₂O₁.₉ and monolayer MoS₂, with two interfaces", "formula": "Er8Mo12Zr32H8O80S24", "method": "A stack is periodic, with one perfect trigonal prismatic sheet of 12 formula units between the two faces of a film of the insulator. The film was melted and quenched alone by the learned potential PET-MAD, with every mass set to 25 u, and four hydrogens on each face, which extra anions balance (two H₂O in an oxide). Restraints kept it within 21 Å, the anions apart, and each hydrogen on an anion near its face. That potential, with D3's dispersion, laid the sheet on the film and set the stack's height. Then r²SCAN+rVV10 relaxed its atoms for up to about eight steps at Γ, and r²SCAN at one other k-point lined up the sheet and the film's middle by the potentials at their atoms. The insulator's edges are medians over 6 cells of the glass alone, which PET-MAD quenched and r²SCAN relaxed. They are from PBE0 with 1/ε∞ of exact exchange, in one snapshot of PET-MAD's zero-point and 300 K vibrations. The sheet is cut from the 2H crystal, as r²SCAN+rVV10 relaxes that. Its edges are the free sheet's in HSE06, each moved as spin–orbit coupling moves r²SCAN's. The code is our DFT code, but for the crystal, the spin–orbit shifts and the glass's ε∞, which are VASP's.", "check_against_measurements": {"summary": "This method failed its check, against 20 barriers for holes by photoemission on MoS₂ and WS₂ of one or more layers. A change of insulator was 1.31 eV off (root mean square), where 0.5 was allowed and predicting no change gives 1.28. The values were 1.0 eV off, and the worst, one each of TiO₂ and ZnO, 2.5 eV. Three changes of channel on silica were 0.95 eV off, against 0.57. Six conduction edges by internal photoemission were from 0.4 eV too low to 1.4 eV too high. These figures are from before hydrogen was tethered to the anions in the melt. The channel's gap, which the barrier for electrons subtracts, is unchecked, as are the density, the permittivity and the bonds.", "properties": {}}, "known_limit": "Where our DFT code holds a lanthanide's 4f shell in the core, it uses pslibrary's PAW files with an added f projector. That projector was set by agreement with VASP, so a repeat in VASP isn't wholly independent.", "caveats": ["The barriers rest on the dipoles of the film's faces, which the potential and the assumed amount of hydrogen set, and the standard errors leave that out. The potential feels no long-range field, and nothing keeps a film unpolarised. So a stack's barriers are for the film's middle, between faces whose own can differ by 2 eV. An insulator that is grown on a sheet may meet it quite differently, and its screening of the sheet's gap isn't included.", "A stack has a gap if r²SCAN gives it over 0.3 eV at its one k-point. The others are averaged in, and the mean is unsound if they are the majority.", "The learned potential treated Er as Y. DFT has Er with its 4f shell in the core, so the edges leave out any 4f levels.", "By our own rule, a cell is partly crystallised if its cations' strongest Bragg peak is over half a perfect crystal's. Glassy ones have 0.15 to 0.4 of it, and some lie between.", "The hybrid's gaps of these glasses can miss those of real films by about 2 eV either way. Silica's is 9.9 eV against a measured 8.9 (Afanas'ev and Stesmans, 2000).", "The quick quench leaves defects in some films, such as molecules of water, or silicon with under four anions."], "against_photoemission": "This very pair wasn't compared. In the check's ZrO₂ on monolayer MoS₂, the barrier for holes is 1.51 eV below one group's measured value. In the check's ZrO₂ on multilayer MoS₂, the barrier for holes is 0.23 eV above one group's measured value. Those two groups' measurements conflict by about 1.7 eV, once the calculated change with thickness is allowed for. This design may miss by another amount.", "this_stack": {"electron_barrier_ev": 2.183, "hole_barrier_ev": 1.321, "r2scan_gap_at_one_k_point_ev": 2.128}, "mean_of_all_stacks": {"electron_barrier_ev": 2.247, "hole_barrier_ev": 1.257, "percent_with_a_gap": 100.0}, "partly_crystallised": false, "strongest_bragg_peak_of_the_cations": 0.34, "closest_pair_across_without_hydrogen": {"atoms": "S–O", "angstrom": 2.92}, "hydrogens_on_no_anion": 0, "oxygens_with_two_or_more_hydrogens": 0, "quench_ps": 14.1, "structure_from_learned_potential": {"lattice_angstrom": [[11.0, 0.0, 0.0], [-5.5, 9.526, 0.0], [0.0, 0.0, 25.557]], "sites_fractional": [["Mo", 0.1709, 0.6682, 0.0533], ["S", 0.8357, 0.334, 0.9922], ["S", 0.8351, 0.3339, 0.1136], ["Mo", 0.3352, 0.0003, 0.0525], ["S", 0.0034, 0.6702, 0.994], ["S", 0.003, 0.6683, 0.114], ["Mo", 0.1689, 0.1674, 0.0528], ["S", 0.8362, 0.8348, 0.9923], ["S", 0.8355, 0.8353, 0.1141], ["Mo", 0.3365, 0.5011, 0.0529], ["S", 0.0022, 0.1674, 0.9919], ["S", 0.0025, 0.1672, 0.1137], ["Mo", 0.5029, 0.8347, 0.0528], ["S", 0.1702, 0.5011, 0.9923], ["S", 0.17, 0.5009, 0.1138], ["Mo", 0.5022, 0.3344, 0.0523], ["S", 0.1686, 0.0009, 0.9922], ["S", 0.1701, 0.0025, 0.1138], ["Mo", 0.6697, 0.6684, 0.0529], ["S", 0.3353, 0.3347, 0.9918], ["S", 0.3357, 0.3342, 0.1135], ["Mo", 0.8359, 0.001, 0.0529], ["S", 0.5028, 0.6677, 0.9919], ["S", 0.5031, 0.6683, 0.1136], ["Mo", 0.6694, 0.1671, 0.0525], ["S", 0.3361, 0.8339, 0.992], ["S", 0.337, 0.8355, 0.1138], ["Mo", 0.8353, 0.5004, 0.0531], ["S", 0.5026, 0.1673, 0.9916], ["S", 0.5024, 0.1673, 0.1123], ["Mo", 0.0027, 0.8364, 0.0536], ["S", 0.6703, 0.5021, 0.9919], ["S", 0.6687, 0.5012, 0.1136], ["Mo", 0.0025, 0.3337, 0.0529], ["S", 0.6694, 0.0009, 0.9918], ["S", 0.6695, 0.0014, 0.1136], ["Zr", 0.9512, 0.5504, 0.7226], ["O", 0.3034, 0.9452, 0.7742], ["O", 0.8025, 0.544, 0.4108], ["O", 0.4789, 0.5559, 0.382], ["O", 0.6568, 0.743, 0.4512], ["O", 0.2024, 0.925, 0.6558], ["O", 0.9012, 0.1398, 0.7959], ["Zr", 0.4566, 0.177, 0.3028], ["Zr", 0.4408, 0.5477, 0.4612], ["Zr", 0.7002, 0.6333, 0.7513], ["O", 0.2957, 0.8523, 0.4672], ["O", 0.0102, 0.29, 0.4693], ["Zr", 0.332, 0.608, 0.3509], ["O", 0.7421, 0.8183, 0.7146], ["O", 0.1155, 0.8734, 0.3958], ["O", 0.2279, 0.4448, 0.3072], ["O", 0.074, 0.1078, 0.2664], ["O", 0.3067, 0.7008, 0.8558], ["Zr", 0.6382, 0.9359, 0.6456], ["Zr", 0.4159, 0.8274, 0.7971], ["O", 0.5902, 0.3459, 0.3443], ["O", 0.5053, 0.7241, 0.6513], ["Zr", 0.4317, 0.6472, 0.5762], ["O", 0.7179, 0.4664, 0.7261], ["Zr", 0.0914, 0.8613, 0.7936], ["Zr", 0.811, 0.1979, 0.5276], ["O", 0.4882, 0.8448, 0.3909], ["O", 0.2584, 0.494, 0.5263], ["Er", 0.4009, 0.5156, 0.8126], ["Zr", 0.3827, 0.0098, 0.6974], ["Zr", 0.1864, 0.047, 0.5882], ["O", 0.0783, 0.046, 0.5219], ["Zr", 0.7638, 0.2209, 0.7628], ["O", 0.559, 0.7483, 0.797], ["O", 0.8931, 0.5689, 0.643], ["Zr", 0.4926, 0.3481, 0.5448], ["O", 0.8758, 0.7228, 0.5039], ["Er", 0.7109, 0.6672, 0.3744], ["O", 0.6362, 0.2722, 0.8135], ["O", 0.9267, 0.729, 0.7343], ["O", 0.0986, 0.8897, 0.8679], ["O", 0.5886, 0.0489, 0.507], ["O", 0.4314, 0.8505, 0.7147], ["O", 0.5045, 0.028, 0.3177], ["O", 0.6113, 0.8487, 0.5691], ["O", 0.5999, 0.4194, 0.4713], ["Er", 0.9557, 0.2136, 0.6503], ["Zr", 0.7461, 0.9354, 0.7783], ["Er", 0.9625, 0.911, 0.6801], ["Zr", 0.9979, 0.6261, 0.3699], ["O", 0.4372, 0.7294, 0.495], ["O", 0.4525, 0.1157, 0.4153], ["O", 0.3581, 0.1903, 0.706], ["O", 0.7231, 0.0733, 0.4027], ["O", 0.3945, 0.1252, 0.5562], ["O", 0.2817, 0.2721, 0.5793], ["Zr", 0.6482, 0.9566, 0.3347], ["O", 0.84, 0.9806, 0.6263], ["O", 0.7083, 0.3862, 0.5536], ["O", 0.5164, 0.3729, 0.6261], ["Zr", 0.6143, 0.9032, 0.4605], ["O", 0.8124, 0.1486, 0.3], ["O", 0.9538, 0.4212, 0.3587], ["Zr", 0.5078, 0.3153, 0.7624], ["Zr", 0.2066, 0.6365, 0.4918], ["Zr", 0.9177, 0.2526, 0.4], ["O", 0.292, 0.7291, 0.575], ["O", 0.8258, 0.8016, 0.8134], ["O", 0.0201, 0.5738, 0.5438], ["Zr", 0.1098, 0.5359, 0.8338], ["Er", 0.0912, 0.8652, 0.4777], ["Zr", 0.6206, 0.3023, 0.417], ["O", 0.614, 0.0076, 0.8005], ["O", 0.8717, 0.3396, 0.6933], ["O", 0.2921, 0.603, 0.7652], ["O", 0.926, 0.4135, 0.7863], ["O", 0.2633, 0.5531, 0.4272], ["Er", 0.7075, 0.3491, 0.6398], ["O", 0.1912, 0.8779, 0.553], ["O", 0.3398, 0.3351, 0.4795], ["O", 0.2958, 0.4913, 0.6351], ["O", 0.0402, 0.6286, 0.45], ["O", 0.4991, 0.7534, 0.2977], ["O", 0.0232, 0.1746, 0.3633], ["O", 0.5824, 0.1853, 0.7178], ["O", 0.1678, 0.3863, 0.8336], ["O", 0.8102, 0.0253, 0.4992], ["Er", 0.8238, 0.8678, 0.5493], ["O", 0.9124, 0.7197, 0.3288], ["O", 0.1182, 0.1269, 0.6485], ["O", 0.9869, 0.325, 0.2245], ["O", 0.0011, 0.2613, 0.5687], ["O", 0.4732, 0.2273, 0.2302], ["O", 0.7902, 0.3144, 0.4608], ["Zr", 0.3281, 0.9238, 0.3822], ["Zr", 0.3158, 0.6352, 0.6903], ["O", 0.9907, 0.5127, 0.8934], ["O", 0.0911, 0.6761, 0.7842], ["Zr", 0.1191, 0.219, 0.783], ["O", 0.7578, 0.0621, 0.7104], ["O", 0.2684, 0.0438, 0.3281], ["Zr", 0.4115, 0.9487, 0.5496], ["O", 0.2159, 0.7145, 0.3507], ["O", 0.1381, 0.6382, 0.6753], ["Zr", 0.1513, 0.277, 0.5159], ["O", 0.7493, 0.1708, 0.6045], ["O", 0.1506, 0.3141, 0.7161], ["O", 0.4798, 0.9865, 0.6269], ["O", 0.9776, 0.839, 0.6024], ["O", 0.601, 0.5096, 0.8129], ["O", 0.5292, 0.5556, 0.5405], ["O", 0.4745, 0.4809, 0.7256], ["O", 0.7811, 0.8811, 0.3441], ["Zr", 0.8374, 0.527, 0.4933], ["Zr", 0.0749, 0.7056, 0.6069], ["Zr", 0.052, 0.2627, 0.2859], ["O", 0.3284, 0.2815, 0.8019], ["Zr", 0.3227, 0.3274, 0.6614], ["O", 0.0617, 0.0141, 0.7598], ["Er", 0.0286, 0.9688, 0.3318], ["H", 0.4612, 0.2235, 0.193], ["H", 0.7892, 0.2025, 0.2764], ["H", 0.5005, 0.7282, 0.2618], ["H", 0.9936, 0.3978, 0.2023], ["H", 0.1198, 0.9195, 0.9037], ["H", 0.6872, 0.3471, 0.8383], ["H", 0.9931, 0.5746, 0.9205], ["H", 0.7888, 0.7626, 0.8474]]}, "structure_after_r2scan": {"lattice_angstrom": [[11.0, 0.0, 0.0], [-5.5, 9.526, 0.0], [0.0, 0.0, 25.557]], "sites_fractional": [["Mo", 0.1815, 0.6944, 0.0452], ["S", 0.8464, 0.36, 0.9845], ["S", 0.8475, 0.3607, 0.1066], ["Mo", 0.3471, 0.0273, 0.0448], ["S", 0.0141, 0.6961, 0.9856], ["S", 0.0143, 0.6945, 0.1064], ["Mo", 0.1809, 0.1951, 0.0446], ["S", 0.848, 0.8615, 0.9838], ["S", 0.847, 0.8616, 0.1063], ["Mo", 0.3474, 0.528, 0.0448], ["S", 0.014, 0.1951, 0.9835], ["S", 0.0145, 0.1944, 0.106], ["Mo", 0.5142, 0.8614, 0.0446], ["S", 0.1808, 0.5277, 0.9839], ["S", 0.181, 0.5275, 0.1063], ["Mo", 0.514, 0.3617, 0.0445], ["S", 0.1807, 0.0279, 0.9841], ["S", 0.1815, 0.0292, 0.1062], ["Mo", 0.6811, 0.6947, 0.0448], ["S", 0.3475, 0.362, 0.9833], ["S", 0.3475, 0.3613, 0.1058], ["Mo", 0.8477, 0.0281, 0.0448], ["S", 0.5143, 0.6945, 0.9835], ["S", 0.5143, 0.6948, 0.1058], ["Mo", 0.6811, 0.1942, 0.0452], ["S", 0.3471, 0.8608, 0.9836], ["S", 0.3481, 0.8614, 0.1061], ["Mo", 0.8469, 0.527, 0.0454], ["S", 0.5145, 0.1943, 0.9837], ["S", 0.5136, 0.1946, 0.1051], ["Mo", 0.0141, 0.8622, 0.0456], ["S", 0.6816, 0.5281, 0.9836], ["S", 0.6799, 0.5275, 0.106], ["Mo", 0.0141, 0.3611, 0.0451], ["S", 0.6811, 0.0283, 0.9837], ["S", 0.6809, 0.0273, 0.1061], ["Zr", 0.9449, 0.5385, 0.7231], ["O", 0.2979, 0.941, 0.7774], ["O", 0.7967, 0.5377, 0.4131], ["O", 0.4823, 0.5545, 0.3857], ["O", 0.6596, 0.7395, 0.4554], ["O", 0.1949, 0.9187, 0.6589], ["O", 0.8973, 0.1311, 0.7975], ["Zr", 0.4528, 0.1641, 0.3023], ["Zr", 0.4389, 0.5384, 0.4647], ["Zr", 0.697, 0.624, 0.7522], ["O", 0.2899, 0.8435, 0.4711], ["O", 0.0093, 0.2899, 0.4722], ["Zr", 0.3319, 0.6037, 0.3547], ["O", 0.7398, 0.8091, 0.7159], ["O", 0.1152, 0.8744, 0.4006], ["O", 0.2258, 0.4401, 0.3113], ["O", 0.0748, 0.1011, 0.272], ["O", 0.2985, 0.7006, 0.8578], ["Zr", 0.6388, 0.9351, 0.6448], ["Zr", 0.414, 0.8212, 0.7993], ["O", 0.5834, 0.3314, 0.3448], ["O", 0.499, 0.7246, 0.6532], ["Zr", 0.4292, 0.6407, 0.5787], ["O", 0.7138, 0.4561, 0.7269], ["Zr", 0.0856, 0.8508, 0.7929], ["Zr", 0.8031, 0.1946, 0.5312], ["O", 0.4859, 0.8385, 0.395], ["O", 0.2542, 0.4858, 0.5297], ["Er", 0.3995, 0.5054, 0.8125], ["Zr", 0.3769, 0.0023, 0.6994], ["Zr", 0.1795, 0.0381, 0.5911], ["O", 0.0687, 0.0342, 0.5252], ["Zr", 0.7609, 0.211, 0.7641], ["O", 0.5547, 0.7397, 0.7988], ["O", 0.8849, 0.5522, 0.6435], ["Zr", 0.4875, 0.3368, 0.5476], ["O", 0.8726, 0.7152, 0.5074], ["Er", 0.7121, 0.6684, 0.3803], ["O", 0.6339, 0.2634, 0.8153], ["O", 0.9234, 0.7207, 0.7334], ["O", 0.0752, 0.8622, 0.8694], ["O", 0.5842, 0.0399, 0.5115], ["O", 0.4184, 0.8406, 0.7181], ["O", 0.5043, 0.0207, 0.3206], ["O", 0.6148, 0.8387, 0.5703], ["O", 0.5959, 0.4144, 0.4744], ["Er", 0.9516, 0.2036, 0.6524], ["Zr", 0.7427, 0.9256, 0.7793], ["Er", 0.9577, 0.9046, 0.6817], ["Zr", 0.995, 0.6206, 0.3727], ["O", 0.4341, 0.7204, 0.4979], ["O", 0.4526, 0.1085, 0.4197], ["O", 0.3541, 0.1828, 0.7082], ["O", 0.7215, 0.0636, 0.4072], ["O", 0.3847, 0.1149, 0.5565], ["O", 0.277, 0.2634, 0.5821], ["Zr", 0.6459, 0.949, 0.3392], ["O", 0.841, 0.9759, 0.628], ["O", 0.706, 0.3661, 0.5552], ["O", 0.5136, 0.358, 0.6282], ["Zr", 0.6138, 0.8967, 0.4652], ["O", 0.8129, 0.1458, 0.3062], ["O", 0.9504, 0.4158, 0.3617], ["Zr", 0.5065, 0.3069, 0.7641], ["Zr", 0.2025, 0.626, 0.4941], ["Zr", 0.9137, 0.2467, 0.4033], ["O", 0.2867, 0.7211, 0.5764], ["O", 0.8234, 0.7917, 0.8133], ["O", 0.0153, 0.5647, 0.5454], ["Zr", 0.1091, 0.5311, 0.8335], ["Er", 0.0861, 0.8535, 0.4815], ["Zr", 0.6154, 0.2978, 0.4185], ["O", 0.612, 0.9997, 0.8015], ["O", 0.867, 0.328, 0.6944], ["O", 0.2899, 0.5949, 0.7681], ["O", 0.9244, 0.4039, 0.7869], ["O", 0.2619, 0.5446, 0.4302], ["Er", 0.703, 0.3356, 0.6418], ["O", 0.1823, 0.8681, 0.5561], ["O", 0.333, 0.3259, 0.4823], ["O", 0.2977, 0.4857, 0.6378], ["O", 0.0359, 0.6252, 0.4526], ["O", 0.4977, 0.7479, 0.3013], ["O", 0.021, 0.1676, 0.3678], ["O", 0.5787, 0.1763, 0.719], ["O", 0.1673, 0.3814, 0.835], ["O", 0.8087, 0.0244, 0.5035], ["Er", 0.827, 0.8664, 0.5514], ["O", 0.9131, 0.7202, 0.334], ["O", 0.1118, 0.1192, 0.6509], ["O", 0.9929, 0.3168, 0.2256], ["O", 0.9944, 0.2561, 0.5721], ["O", 0.4773, 0.2134, 0.2288], ["O", 0.7845, 0.3075, 0.4614], ["Zr", 0.325, 0.9187, 0.3861], ["Zr", 0.3108, 0.6279, 0.6927], ["O", 0.9869, 0.5231, 0.8912], ["O", 0.088, 0.667, 0.7827], ["Zr", 0.1158, 0.2114, 0.7849], ["O", 0.7551, 0.0523, 0.7117], ["O", 0.2667, 0.0343, 0.3307], ["Zr", 0.4021, 0.9392, 0.5514], ["O", 0.2132, 0.7088, 0.3552], ["O", 0.132, 0.6273, 0.6761], ["Zr", 0.1449, 0.2701, 0.5195], ["O", 0.7425, 0.1565, 0.6088], ["O", 0.1462, 0.3063, 0.7181], ["O", 0.4726, 0.9787, 0.6285], ["O", 0.9696, 0.8279, 0.6059], ["O", 0.5982, 0.5003, 0.8136], ["O", 0.5221, 0.5428, 0.5444], ["O", 0.471, 0.4734, 0.7272], ["O", 0.782, 0.8769, 0.3485], ["Zr", 0.8327, 0.5193, 0.4953], ["Zr", 0.0667, 0.694, 0.6088], ["Zr", 0.0515, 0.2557, 0.2901], ["O", 0.3264, 0.2756, 0.8033], ["Zr", 0.3192, 0.3191, 0.6634], ["O", 0.0572, 0.0062, 0.7606], ["Er", 0.0286, 0.9645, 0.3376], ["H", 0.4587, 0.1974, 0.1921], ["H", 0.7855, 0.1997, 0.2843], ["H", 0.5044, 0.7177, 0.2666], ["H", 0.9845, 0.3946, 0.2133], ["H", 0.1444, 0.9121, 0.8959], ["H", 0.6842, 0.3368, 0.8407], ["H", 0.9868, 0.604, 0.9057], ["H", 0.7966, 0.7565, 0.8485]]}, "definitions": "The barrier for holes is the channel's valence edge less the insulator's, and that for electrons is the insulator's conduction edge less the channel's. By our own rule, the glass's valence edge passes over one filled level for every 20 anions, which in oxides usually puts it 0.2 to 0.7 eV under the highest, and with nitrogen can put it further. Its conduction edge passes over up to as many empty levels that are spread over fewer than ten atoms.", "run_times": ["r²SCAN and HSE06 on the channel in our DFT code, 2 runs (3 to 12 atoms): 8 to 30 s each on 16 vCPUs (AMD EPYC, Intel Xeon).", "melt, quench and vibrations of the glass with PET-MAD, 6 runs (87 atoms): 1,726 to 1,826 s each on 4 vCPUs (AMD EPYC).", "r²SCAN relaxation of the glass in our DFT code, 6 runs (87 atoms): 86 to 186 s each on 16 vCPUs (AMD EPYC).", "levels of the glass in our DFT code, once with HSE06 and twice with dielectric-dependent PBE0, 6 runs (87 atoms): 162 to 444 s each on 16 vCPUs (AMD EPYC, Intel Xeon).", "melt and quench of the film with PET-MAD, 16 runs (128 atoms): 2,053 to 2,733 s each on 4 vCPUs (AMD EPYC).", "relaxation of the sheet on the film with PET-MAD and D3, 16 runs (164 atoms): 289 to 742 s each on 4 vCPUs (AMD EPYC, Intel Xeon).", "r²SCAN+rVV10 relaxation of the stack in our DFT code, 16 runs (164 atoms): 76 to 183 s each on 16 vCPUs (AMD EPYC, Intel Xeon)."]}